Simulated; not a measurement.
{"formula": "NiSbS", "space_group": "P2_1/c", "property": "Bader charges", "method": {"name": "r²SCAN, with Bader's analysis of the density", "program": "our DFT code", "known_error": "In our tests on over 100 crystals, our DFT code's and VASP's mean charges of an element differed by 0.01 e in the median, and by about 0.3 e at most, in perchlorates, where our DFT code's match a calculation with all the electrons."}, "notes": ["A Bader charge is not an oxidation state: in a salt it's usually smaller, and in an alloy it also counts how the atoms share the space.", "Our own script averages the atoms' charges, and gives any maximum of the density on a bond between two like atoms of a non-metal or metalloid to those atoms.", "Electrons between the atoms, as in an electride, count as an atom's unless the density has a maximum there.", "The values leave out spin–orbit coupling."], "caution": "The crystal's structure or ground state is in some doubt; see the notes after the results.", "values": {"mean_charges_e": {"Ni": 0.21, "Sb": 0.52, "S": -0.73}, "mean_basin_volumes_Å3": {"Ni": 11.9, "Sb": 22.3, "S": 20.0}}, "structure": {"cell": {"a": 6.14, "b": 5.907, "c": 6.206, "beta": 105.59}, "sites": [["Ni", "4e", 0.2248, 0.0163, 0.2375], ["Sb", "4e", 0.351, 0.6253, 0.145], ["S", "4e", 0.1421, 0.1289, 0.8544]], "relaxed_in": "r²SCAN", "starting_structure": "a calculated one from the Alexandria database"}, "ground_state": {"method": "r²SCAN", "program": "our DFT code", "energy_above_hull_meV_per_atom": 20, "magnetic_order": "antiferromagnetic", "kind_of_order_is_decided_in_this_method": false}, "notes_on_the_results": {"notes": ["The remaining notes are on the crystal's structure and ground state.", "The crystal lies 20 meV per atom above another structure of this formula, a measured one (COD 9012259) in space group P2_13.", "The magnetic order is undecided, since the lowest states are too close to rank with confidence. Only some starts reach its moments, and DFT often gives such a metal moments that the real one lacks, so this one's may not be real."]}, "run_times": {"this_property": ["Our DFT code, r²SCAN single point with Bader charges (12 atoms, 432 k-points, spin-polarised): 6.2 min on 16 vCPUs (Intel Xeon)."]}}